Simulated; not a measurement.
{"formula": "RuGa", "space_group": "Pm-3m", "property": "relaxed structure and ground state", "method": {"name": "BLYP", "program": "dft", "in_general": "The crystal is relaxed with density functional theory in a plane-wave PAW code, using BLYP, a GGA functional, with spin. DFT starts from a learned potential's guess (PET-MAD or PET-OMat) where that lies near the starting structure, and from the starting structure too where the guess goes far. A few collinear magnetic orders are tried wherever a moment survives, and the relaxation keeps the starting symmetry unless such an order lowers it. All this is at 0 K, for perfectly ordered crystals, without zero-point energy, spin–orbit coupling, a Hubbard U or long-range dispersion forces."}, "values": {"volume_Å3_per_atom": 14.61, "density_g_per_cm3": 9.71, "formation_energy_eV_per_atom": -0.13, "band_gap_eV": 0.0, "magnetic_order": "none"}, "structure": {"cell": {"a": 3.08}, "sites": [["Ru", "1a", 0, 0, 0], ["Ga", "1b", 0.5, 0.5, 0.5]], "relaxed_in": "BLYP", "starting_structure": "a measured one from the Crystallography Open Database", "before_relaxation": {"space_group": "Pm-3m", "cell": {"a": 3.01}, "sites": [["Ru", "1a", 0, 0, 0], ["Ga", "1b", 0.5, 0.5, 0.5]]}}, "measured": ["Measured at an unlisted temperature: a = 3.010 Å (Monatshefte für Chemie 94, 838, 1963; COD 1523920). The relaxed volume is 7.1% larger."], "notes_on_the_results": {"notes": ["Relaxed RuGa: space group Pm-3m, 2 atoms in the primitive cell, 14.61 Å³ per atom, 9.71 g/cm³", "Neighbours: Ru has 8 Ga at 2.67 Å and 6 Ru at 3.08 Å. Ga has 8 Ru at 2.67 Å and 6 Ga at 3.08 Å.", "Formation energy: −0.130 eV per atom, from hcp Ru (space group P6_3/mmc) and α-Ga (space group Cmce).", "Magnetism: no moments. No lower state came from starting with parallel or opposed spins.", "Band gap (BLYP): none, so it is a metal. The density of states at the Fermi level, averaged over about 0.1 eV, is 1.08 per eV per atom."]}, "run_times": {"this_calculation": ["BLYP single point, 8 runs: from 1 s (2 atoms, 2,048 k-points, light settings) to 20 s (4 atoms, 1,024 k-points, spin-polarised, light settings) on 4 vCPUs (Intel Xeon), summing to 48 s.", "BLYP relaxation, 2 runs (2 atoms): 7 s (6,750 k-points, 2 steps) and 13 s (3,456 k-points, 7 steps) on 4 vCPUs (Intel Xeon).", "BLYP single point with band energies (2 atoms, 1,458 k-points, bands at 231 k-points): 3 s on 4 vCPUs (Intel Xeon).", "Together these used 4.7 vCPU-minutes."]}}